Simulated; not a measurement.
{"material": "P6₃/mmc Cr₂AlC(0001) on P6/mmm NdGa₂(0001)", "family": "joints between two conductors", "design": {"substrate": "NdGa2", "film": "Cr2AlC", "fit": 1}, "method": "One abrupt interface between two stoichiometric slabs in vacuum, at 0 K, with the film strained to the substrate. Indices are on the axes of each space group's standard setting. Each crystal was relaxed beforehand in r²SCAN+rVV10 in VASP. The learned potential PET-MAD ranked its faces and endings, and with D3 chose the arrangement, and but for magnetic metals and some other magnets set the film's thinning and inner displacements and each slab's far face, which DFT holds as they are. r²SCAN+rVV10 in our DFT code (PAW, 480 eV, dipole correction) relaxed up to 6 Å on each side of the interface, and the same atoms of each slab alone, for up to three pairs of endings. The values are those of the pair with the highest work of separation less the cost of its two cuts, which is the potential's less what the bare slabs gain in DFT.", "check_against_measurements": {"summary": "The works were compared with published values for 30 pairs. The 6 pairs of solid elements, whose values rest on estimated surface energies, were 0.27 J/m² off (root mean square), but the 24 of a metal on a carbide, nitride or boride, mostly measured as liquid drops and then raised by 28% (the median by which the solid metals' calculated surface energies exceed their liquids' measured surface tensions), were 1.3 J/m² too high on average, and their differences hardly beat predicting none (1.15 against 1.26 J/m²). The work functions of 41 faces, nearly all of elements, were 0.31 eV off, and 0.11 eV too low on average. Works between other compounds, and the distance, are unchecked. About a fifth of the library was added after this comparison: most of its magnets, ordered alloys and semimetals, every crystal of over 24 atoms, and those with Pr, Nd or a noble gas.", "properties": {"work of separation": {"bar": "missed, with an error in a change of 1.18 J/m², against a bar of 0.45 and 1.44 for predicting no change", "least_change_taken_as_resolved": "1.45 J/m²"}, "contact potential": {"bar": "missed, with an error in a change of 0.41 eV, against a bar of 0.30 and 0.82 for predicting no change", "least_change_taken_as_resolved": "0.45 eV"}}}, "warnings": ["Cr₂AlC is taken to have no magnetic order, and so has no spin here, whether or not r²SCAN would give it a moment.", "The 4f electrons of Nd are held in the core, as for a trivalent atom, by pslibrary's PAW files with an added f projector that was set by agreement with VASP.", "Nothing tests how far the two crystals would react in time, or whether this interface could be grown. Other faces, endings or oxygen contents can give very different values."], "substrate": {"formula": "NdGa2", "space_group": "P6/mmm", "lattice_lengths_A": [4.232, 4.232, 4.293], "face": "(0001)", "cells_in_the_ending": 1, "outer_planes_before_relaxing": "Ga₂, Nd at 2.1 Å", "on_the_relaxed_bare_face": "each element's outermost atom lies at a depth of 0.0 Å for Ga and 1.9 Å for Nd", "bare_work_function_eV": 4.36}, "film": {"formula": "Cr2AlC", "space_group": "P6_3/mmc", "lattice_lengths_A": [2.824, 2.824, 12.603], "face": "(0001)", "cells_in_the_ending": 1, "outer_planes_before_relaxing": "Cr, C at 1.1 Å, Cr at 2.1 Å", "on_the_relaxed_bare_face": "each element's outermost atom lies at a depth of 0.0 Å for Cr, 1.0 Å for C and 4.2 Å for Al", "note": "The lattice lengths are the unstrained crystal's, and the bare levels the strained film's.", "bare_work_function_eV": 4.74}, "fit": "9 cells of Cr₂AlC(0001) on 4 of NdGa₂(0001), with [2-1-10] along [11-20], in 62.0 Å² and 108 atoms; the film is strained by −0.1% and −0.1% in the plane and −0.1% along its normal", "values": {"work_of_separation_J_per_m2": 3.82, "shortest_distance_across_A": 2.4, "contact_potential_eV": 0.38}, "standard_errors": {}, "definitions": {"work_of_separation_J_per_m2": "The energy to part the interface into two relaxed slabs, with the film still strained.", "shortest_distance_across_A": "The shortest distance between an atom of the substrate and one of the film.", "contact_potential_eV": "The film's work function less the substrate's, on the bare faces that join."}, "search": ["the learned potential PET-MAD, with D3's dispersion, relaxed 32 placings of 4 pairs of endings, and has a work of separation of 3.76 J/m² for this one", "NdGa₂ ends, before relaxing and in one cell of its face, in Ga₂, Nd at 2.1 Å", "Cr₂AlC ends, before relaxing and in one cell of its face, in Cr, C at 1.1 Å, Cr at 2.1 Å", "the potential has no spin, and was given La in place of Nd"], "other_endings": ["in the same DFT with NdGa₂ ending in Nd, Ga₂ at 2.1 Å, which ranks 0.95 J/m² behind: contact potential +1.14 eV and work of separation 2.82 J/m², with a bare work function of 3.59 eV for NdGa₂ and Cr–Nd nearest across (its joined cell's furthest atom, of Cr, moved 0.17 Å)", "in the same DFT with NdGa₂ ending in Nd, Ga₂ at 2.1 Å and Cr₂AlC ending in Al, Cr at 2.1 Å, which ranks 1.21 J/m² behind: contact potential +0.91 eV and work of separation 2.50 J/m², with a bare work function of 3.59 eV for NdGa₂, a bare work function of 4.50 eV for Cr₂AlC and Al–Nd nearest across (its joined cell's furthest atom, of Al, moved 0.31 Å)"], "bonding": "shortest distance across 2.40 Å (Cr–Ga, the film's atom first); contacts within 1.17 times their covalent radii and 0.7 Å of both atoms' shortest: Cr–Ga 29.0 per nm² at 2.40–2.94 Å", "structure": {"cell_A": [[8.464, 0.0, 0.0], [-4.232, 7.33, 0.0], [0.0, 0.0, 38.4]], "symbols": "Nd Ga Ga Nd Ga Ga Nd Ga Ga Nd Ga Ga Nd Ga Ga Nd Ga Ga Nd Ga Ga Nd Ga Ga Nd Ga Ga Nd Ga Ga Nd Ga Ga Nd Ga Ga Al Cr C Cr Al Cr C Cr Al Cr C Cr Al Cr C Cr Al Cr C Cr Al Cr C Cr Al Cr C Cr Al Cr C Cr Al Cr C Cr Al Cr C Cr Al Cr C Cr Al Cr C Cr Al Cr C Cr Al Cr C Cr Al Cr C Cr Al Cr C Cr Al Cr C Cr Al Cr C Cr", "substrate_atoms": 36, "positions_from_the_learned_potential_A": [[0.0, 0.0, 7.32], [0.0, 2.44, 9.3], [2.12, 1.22, 9.27], [-4.22, 7.33, 11.62], [0.0, 2.44, 13.84], [2.12, 1.22, 13.84], [4.19, 7.31, 16.1], [0.07, 2.41, 18.07], [2.12, 1.23, 18.22], [-2.11, 3.67, 7.32], [-2.11, 6.1, 9.3], [0.0, 4.88, 9.27], [-2.11, 3.66, 11.62], [-2.12, 6.11, 13.84], [0.0, 4.89, 13.84], [-2.11, 3.67, 16.12], [-2.11, 6.19, 18.07], [-0.12, 4.82, 18.37], [4.23, 0.0, 7.32], [4.24, 2.44, 9.3], [6.35, 1.22, 9.27], [0.01, 7.33, 11.62], [4.23, 2.44, 13.84], [6.35, 1.22, 13.84], [0.06, 7.31, 16.11], [4.17, 2.41, 18.06], [6.35, 1.37, 18.37], [2.12, 3.67, 7.32], [2.12, 6.1, 9.3], [4.24, 4.88, 9.27], [2.12, 3.66, 11.62], [2.12, 6.11, 13.84], [4.23, 4.89, 13.84], [2.12, 3.73, 16.1], [2.12, 6.11, 18.5], [4.36, 4.83, 18.37], [-0.71, 6.11, 31.08], [-2.12, 5.29, 28.9], [-2.12, 6.92, 27.85], [-0.71, 6.11, 26.76], [-2.12, 5.3, 24.68], [-0.74, 6.12, 22.56], [-2.12, 6.92, 21.38], [-2.11, 5.23, 20.4], [2.11, 6.11, 31.08], [0.7, 5.29, 28.9], [0.7, 6.92, 27.85], [2.12, 6.11, 26.76], [0.69, 5.29, 24.67], [2.12, 6.11, 22.66], [0.67, 6.95, 21.55], [0.76, 5.33, 20.56], [4.93, 6.11, 31.08], [3.53, 5.29, 28.9], [3.53, 6.92, 27.85], [4.94, 6.11, 26.76], [3.54, 5.29, 24.67], [-3.49, 6.13, 22.56], [3.56, 6.95, 21.54], [3.47, 5.33, 20.56], [0.7, 3.67, 31.08], [-0.71, 2.85, 28.9], [-0.71, 4.48, 27.85], [0.71, 3.66, 26.76], [-0.7, 2.85, 24.67], [0.7, 3.63, 22.56], [-0.71, 4.48, 21.52], [-0.76, 2.89, 20.4], [3.52, 3.67, 31.08], [2.11, 2.85, 28.9], [2.11, 4.48, 27.85], [3.53, 3.66, 26.76], [2.11, 2.84, 24.65], [3.54, 3.63, 22.56], [2.12, 4.44, 21.54], [2.12, 2.86, 20.32], [6.34, 3.67, 31.08], [4.94, 2.85, 28.9], [4.94, 4.48, 27.85], [6.35, 3.66, 26.76], [4.93, 2.85, 24.68], [-2.12, 3.67, 22.59], [4.94, 4.48, 21.52], [5.0, 2.89, 20.4], [2.11, 1.22, 31.08], [0.7, 0.4, 28.9], [0.7, 2.03, 27.85], [2.12, 1.22, 26.76], [0.71, 0.41, 24.65], [2.12, 1.22, 22.47], [0.7, 2.04, 21.38], [0.7, 0.41, 20.31], [4.93, 1.22, 31.08], [3.53, 0.4, 28.9], [3.53, 2.03, 27.85], [4.94, 1.22, 26.76], [3.51, 0.41, 24.65], [4.91, 1.25, 22.56], [3.53, 2.04, 21.38], [3.53, 0.41, 20.32], [7.75, 1.22, 31.08], [6.35, 0.4, 28.9], [6.35, 2.03, 27.85], [7.76, 1.22, 26.76], [6.35, 0.42, 24.67], [-0.67, 1.25, 22.56], [6.35, 2.04, 21.52], [6.35, 0.34, 20.56]], "relaxed_positions_A": [[0.0, 0.0, 7.32], [0.0, 2.44, 9.3], [2.12, 1.22, 9.27], [-4.22, 7.33, 11.62], [0.0, 2.44, 13.84], [2.12, 1.22, 13.84], [4.18, 7.3, 16.0], [0.07, 2.4, 17.94], [2.11, 1.22, 18.03], [-2.11, 3.67, 7.32], [-2.11, 6.1, 9.3], [0.0, 4.88, 9.27], [-2.11, 3.66, 11.62], [-2.12, 6.11, 13.84], [0.0, 4.89, 13.84], [-2.12, 3.67, 16.07], [-2.12, 6.21, 17.94], [-0.09, 4.84, 18.18], [4.23, 0.0, 7.32], [4.24, 2.44, 9.3], [6.35, 1.22, 9.27], [0.01, 7.33, 11.62], [4.23, 2.44, 13.84], [6.35, 1.22, 13.84], [0.04, 7.31, 16.0], [4.15, 2.4, 17.94], [6.34, 1.33, 18.18], [2.12, 3.67, 7.32], [2.12, 6.1, 9.3], [4.24, 4.88, 9.27], [2.12, 3.66, 11.62], [2.12, 6.11, 13.84], [4.23, 4.89, 13.84], [2.12, 3.73, 16.0], [2.11, 6.11, 18.31], [4.33, 4.83, 18.18], [-0.71, 6.11, 30.87], [-2.11, 5.29, 28.7], [-2.11, 6.92, 27.64], [-0.7, 6.11, 26.56], [-2.12, 5.31, 24.49], [-0.73, 6.12, 22.38], [-2.11, 6.93, 21.24], [-2.11, 5.25, 20.26], [2.11, 6.11, 30.87], [0.71, 5.29, 28.7], [0.71, 6.92, 27.64], [2.12, 6.11, 26.56], [0.69, 5.29, 24.48], [2.12, 6.11, 22.47], [0.69, 6.93, 21.35], [0.75, 5.31, 20.38], [4.93, 6.11, 30.87], [3.53, 5.29, 28.7], [3.53, 6.92, 27.64], [4.94, 6.11, 26.56], [3.54, 5.29, 24.48], [-3.5, 6.13, 22.38], [3.55, 6.94, 21.36], [3.5, 5.31, 20.38], [0.7, 3.67, 30.87], [-0.7, 2.85, 28.7], [-0.7, 4.48, 27.64], [0.71, 3.67, 26.56], [-0.7, 2.85, 24.49], [0.71, 3.64, 22.39], [-0.7, 4.48, 21.35], [-0.73, 2.87, 20.26], [3.52, 3.67, 30.87], [2.12, 2.85, 28.7], [2.12, 4.48, 27.64], [3.53, 3.67, 26.56], [2.12, 2.85, 24.47], [3.53, 3.63, 22.38], [2.12, 4.45, 21.36], [2.12, 2.84, 20.18], [6.35, 3.67, 30.87], [4.94, 2.85, 28.7], [4.94, 4.48, 27.64], [6.35, 3.67, 26.56], [4.93, 2.85, 24.49], [-2.12, 3.67, 22.42], [4.94, 4.48, 21.35], [4.98, 2.87, 20.26], [2.11, 1.23, 30.87], [0.71, 0.41, 28.7], [0.71, 2.04, 27.64], [2.12, 1.22, 26.56], [0.71, 0.41, 24.47], [2.12, 1.22, 22.33], [0.72, 2.03, 21.24], [0.71, 0.41, 20.18], [4.93, 1.23, 30.87], [3.53, 0.41, 28.7], [3.53, 2.04, 27.64], [4.94, 1.22, 26.56], [3.52, 0.41, 24.47], [4.91, 1.24, 22.38], [3.52, 2.03, 21.24], [3.52, 0.41, 20.18], [7.76, 1.23, 30.87], [6.35, 0.41, 28.7], [6.35, 2.04, 27.64], [7.76, 1.22, 26.56], [6.35, 0.42, 24.48], [-0.68, 1.23, 22.39], [6.35, 2.04, 21.35], [6.36, 0.37, 20.38]], "largest_force_eV_per_A": 0.04}, "run_times": ["structure search with the learned potential PET-MAD and D3 (108 atoms): 124 s on 16 vCPUs (AMD EPYC).", "r²SCAN+rVV10 relaxation of a slab in our DFT code, 5 runs (72 to 108 atoms): 45 to 258 s each on 16 vCPUs (AMD EPYC).", "r²SCAN+rVV10 single point of a slab in our DFT code, 5 runs (72 to 108 atoms): 15 to 149 s each on 16 vCPUs (AMD EPYC, Intel Xeon).", "r²SCAN+rVV10 relaxation of a slab in our DFT code, 2 runs (36 atoms): 191 to 308 s each on 16 vCPUs (AMD EPYC).", "r²SCAN+rVV10 single point of a slab in our DFT code, 2 runs (36 atoms): 122 to 296 s each on 16 vCPUs (AMD EPYC)."]}